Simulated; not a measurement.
{"formula": "FrNO2", "space_group": "P3_121", "property": "spin–orbit splittings at the band edges", "method": {"name": "r²SCAN with spin–orbit coupling", "program": "dft", "known_error": "In our tests on 11 semiconductors with no atom heavier than tellurium, r²SCAN's split-off energies were typically 5% under the measured ones (in Carrier and Wei, arXiv:cond-mat/0403409), while its gaps are usually too narrow, and its spin splittings have had only one test against measurement (Sakano et al., arXiv:1205.3005)."}, "notes": ["The bands, and so the gap, were made self-consistent with spin–orbit coupling, with no atom moved.", "Coordinates of k are in the reciprocal axes of the conventional cell.", "The remaining notes are on the crystal's structure and ground state.", "Nearly all the compounds of Fr from which the hull is built are copies of like elements' compounds, so a missing competing phase is likelier than usual.", "The gap in r²SCAN is typically 20 to 30% too narrow, by our tests."], "values": {"r²SCAN_gap_without_the_coupling_eV": 2.77, "r²SCAN_gap_with_the_coupling_eV": 2.76, "valence_top_at": "near k = (0.04, 0, 0.5)", "conduction_bottom_at": "near k = (0.49, 0, 0.46)", "valence_spin_splitting_meV": 6, "valence_spin_splitting_coefficient_α_eV_Å": 0.06, "conduction_spin_splitting_meV": 3, "conduction_spin_splitting_coefficient_α_eV_Å": "under 0.05"}, "structure": {"cell": {"a": 6.068, "c": 8.049}, "sites": [["Fr", "3a", 0.3049, 0, "1/3"], ["N", "3b", 0.319, 0, "5/6"], ["O", "6c", 0.1069, 0.4836, 0.0549]], "relaxed_in": "r²SCAN", "starting_structure": "a guess, made by putting other elements into another crystal's structure, with its cell estimated from like compounds, by learned potentials and a fit to DFT's volumes"}, "ground_state": {"method": "r²SCAN", "program": "dft", "energy_above_hull_meV_per_atom": 0, "magnetic_order": "none"}, "notes_on_the_results": {"notes": ["Without the coupling, neither edge is a threefold level that lies clear of the other bands, so no split-off energy is given.", "Spins at the valence edge: the band's two branches lie 6.1 meV apart. The edge lies 0.050 Å⁻¹ from A, where time reversal makes them meet, and 1.5 meV higher than the band there. Near A they part by 2αk, with a linear coefficient α of 0.06 eV Å across [0 0 1] and under 0.05 along it. The spins point towards the point or away from it, in a radial pattern. Their component along any one axis makes up at most 40% of their squared length, with each direction of k weighted by its splitting squared. Rashba's pattern makes up 0% of the spins' squared length, with the same weights.", "Spins at the conduction edge: the band's two branches lie 2.9 meV apart. The edge lies 0.035 Å⁻¹ from L, where time reversal makes them meet, and under 1 meV lower than the band there. Near L they have no splitting that is linear in k, or one with a coefficient under 0.05 eV Å. The fit gives about 0.043, which is too small to be resolved here."]}, "run_times": {"this_property": ["r²SCAN+SOC single point with band energies (12 atoms, 36 k-points, with a search for the band edges over many further k-points): 3.2 min on 16 vCPUs (Intel Xeon)."]}}